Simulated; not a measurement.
{"formula": "C14H18Cl2HgN2", "space_group": "P-4b2", "property": "refractive index and optical absorption", "method": {"name": "r²SCAN+rVV10 by independent particles, moved to HSE06's gap, without excitons, local fields, phonons or spin–orbit coupling", "program": "dft", "known_error": "In our tests on 54 crystals with direct gaps over 1.2 eV, it missed the refractive index measured below the gap by 3% on average, while Abbe numbers were about a quarter too high, and absorption near the edge was often only half the measured."}, "notes": ["Local fields would lower the index and the absorption most for light polarised perpendicular to its chains. If p, d or f levels of Hg form a band edge, spin–orbit coupling mixes them, which can brighten a weak or forbidden transition, though not one that parity forbids, and can shrink the spread between polarisations.", "The onsets rest on HSE06's gap, which is too narrow in such halides, and leave out excitons, which lower a real edge and so take back part of that error. In our tests on five, that gap lay from 1.5 eV under the measured edge of absorption to 0.3 above it.", "The remaining notes are on the crystal's structure and ground state.", "The gap in r²SCAN+rVV10 is typically 20 to 30% too narrow, by our tests."], "values": {"refractive_index_at_long_wavelengths": 1.75, "electronic_permittivity": 3.06, "refractive_index_at_589_nm": 1.79, "refractive_index_at_589_nm_by_polarisation": {"across c": 1.85, "along c": 1.66}, "birefringence_at_long_wavelengths": 0.174, "birefringence_at_589_nm": 0.192, "abbe_number": 29, "onset_of_direct_absorption_at_1_per_μm_eV": 4.53, "onset_above_band_gap_eV": 0.43, "onset_of_direct_absorption_at_10_per_μm_eV": 5.33, "direct_absorption_at_589_nm_per_μm": 0, "efficiency_of_an_ideal_solar_cell_0.5_μm_thick_by_direct_absorption_percent": 0.0}, "structure": {"cell": {"a": 14.021, "c": 3.855}, "sites": [["N", "4g", 0.1148, 0.6148, 0], ["H", "4g", 0.3079, 0.8079, 0], ["H", "8i", 0.0221, 0.713, 0.2074], ["H", "8i", 0.1243, 0.9215, 0.0366], ["H", "8i", 0.0986, 0.1974, 0.5991], ["H", "8i", 0.0741, 0.8708, 0.4149], ["Hg", "2c", 0, 0.5, 0], ["C", "4g", 0.2532, 0.7532, 0], ["C", "8i", 0.0944, 0.7024, 0.1144], ["C", "8i", 0.1276, 0.1378, 0.748], ["C", "8i", 0.1621, 0.7747, 0.1207], ["Cl", "4h", 0.3998, 0.8998, 0.5]], "relaxed_in": "r²SCAN+rVV10", "starting_structure": "a measured one from the Crystallography Open Database"}, "ground_state": {"method": "r²SCAN+rVV10", "program": "dft", "energy_above_hull_meV_per_atom": 165, "magnetic_order": "none"}, "notes_on_the_results": {"notes": ["Every transition is moved up by 1.05 eV, which makes the least direct gap 4.35 eV, as in HSE06. The band gap in HSE06 is 4.11 eV, and without phonons nothing is absorbed between the two.", "The transition across r²SCAN+rVV10's least direct gap, at Z, is weak: its Kane energy 2|p|²/m is 0.08 eV, as a mean over polarisations (0.00 across c and 0.25 along c). The first transition at that point whose mean Kane energy is 1 eV or more lies 1.02 eV higher.", "Some polarisation reaches 1 per μm at 4.39 eV, and at 4.58 eV all of them do, a spread of 0.19 eV. By axis, it is first reached at 4.58 eV across c and 4.39 eV along c.", "Up to 11 eV, the mean ε₂, smoothed by 0.1 eV, has peaks of 0.52 at 4.8 eV, 5.2 at 6.4 eV, 3.6 at 7.1 eV and 1.0 at 8.2 eV.", "Spin–orbit coupling, which is left out, narrows the band gap by 0.06 eV, but hardly changes the least direct one."]}, "run_times": {"this_property": ["HSE06 single point with band energies (74 atoms, 6 k-points, bands at 4 k-points): 44 s on 16 vCPUs (AMD EPYC).", "r²SCAN+rVV10 single point with independent-particle optics (74 atoms, 20 k-points, 299 bands, k·p interpolation between the k-points): 2.5 min on 16 vCPUs (Intel Xeon).", "r²SCAN+rVV10 single point with independent-particle optics (74 atoms, 20 k-points, 1 k-point for the optics, 104 empty bands): 41 s on 16 vCPUs (Intel Xeon).", "Together these used 63 vCPU-minutes."]}}